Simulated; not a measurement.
{"formula": "Ag2SbBS4", "space_group": "Pmn2_1", "property": "relaxed structure and formation energy", "method": {"name": "r²SCAN", "program": "dft", "known_error": "On compounds other than oxides and halides in our tests, it missed measured formation enthalpies by 0.06 eV per atom and volumes by 1.6% on average. Its competing phases and elements may have used any of our builds. Put on one zero, their energies agreed within 0.13 meV per atom in nine of ten, but about one magnetic run in fifty ended in another state."}, "notes": ["A learned potential took the relaxation's first steps, and DFT finished it. No distortion of lower symmetry was looked for, except any that an order of spins or orbitals brings, so the crystal may be unstable against one.", "The values with spin–orbit coupling rest on a further run, with no atom moved. All the others leave it out.", "The hull is built from a list of measured and predicted phases of these elements, in the same method. Most of those were relaxed by a learned potential and then loosely by DFT, which in a few left the potential's cell as it was.", "In our tests the cohesive energies of 22 transition metals missed by 0.4 eV per atom on average, and a compound carries its elements' errors in proportion.", "A label such as S1 counts that element's sites, in the structure's order.", "Our list of phases has no other structure of this formula, so none was compared.", "r²SCAN puts Cu's and Ag's filled d levels too high, so such a compound's gap is typically 0.6 to 1.1 eV too narrow, and can close."], "values": {"formation_energy_eV_per_atom": -0.261, "energy_above_hull_meV_per_atom": 58, "cohesive_energy_eV_per_atom": 3.55, "band_gap_eV": 1.35, "gap_is_direct": false, "least_direct_gap_eV": 1.49, "density_g_per_cm3": 4.83, "volume_Å3_per_atom": 20.48, "magnetic_order": "none", "formation_energy_with_spin_orbit_eV_per_atom": -0.258, "band_gap_with_spin_orbit_eV": 1.32, "least_direct_gap_with_spin_orbit_eV": 1.44, "dimensions_of_bonding": 3, "is_polar": true, "nearest_neighbours_Å": {"B–S": 1.9, "Sb–S": 2.48, "Ag–S": 2.51}, "neighbours": {"Ag": "4 S at 2.51 to 2.61 Å [AgS₄ tetrahedron, angles 102 to 118°]", "Sb": "4 S (1 at 2.48, 1 at 2.54 and 2 at 2.73 Å) [SbS₄, with angles of 99, 100 and 151°]", "B": "4 S (2 at 1.90, 1 at 1.94 and 1 at 1.99 Å)", "S1": "1 B at 1.94 Å, 1 Sb at 2.54 Å and 2 Ag at 2.55 Å", "S2": "1 B at 1.99 Å, 1 Sb at 2.48 Å and 2 Ag at 2.58 Å", "S3": "1 B at 1.90 Å, 2 Ag at 2.51 and 2.61 Å and 1 Sb at 2.73 Å"}, "shortest_distances_of_other_pairs_Å": {"Ag–Sb": 3.59, "Ag–Ag": 3.85}, "lowest_mixture_of_other_formulas": [{"formula": "Ag3SbS3", "space_group": "P2_1/c", "share_of_atoms": 0.438, "formation_energy_eV_per_atom": -0.218, "structure_is_from": "the Materials Project"}, {"formula": "SbBS3", "space_group": "P2_13", "share_of_atoms": 0.312, "formation_energy_eV_per_atom": -0.419, "structure_is_from": "our own calculations"}, {"formula": "AgBS2", "space_group": "R3c", "share_of_atoms": 0.25, "formation_energy_eV_per_atom": -0.371, "structure_is_by_analogy": true}], "energy_above_that_mixture_meV_per_atom": 58}, "structure": {"cell": {"a": 8.461, "b": 6.434, "c": 6.02}, "sites": [["Ag", "4b", 0.2524, 0.1869, 0], ["Sb", "2a", 0, 0.2893, 0.4675], ["B", "2a", 0, 0.6552, 0.9903], ["S", "2a", 0, 0.371, 0.8803], ["S", "2a", 0, 0.6499, 0.3214], ["S", "4b", 0.1871, 0.8003, 0.9076]], "relaxed_in": "r²SCAN", "before_relaxation": {"source": "a calculated one from the Alexandria database", "space_group": "Pmn2_1", "cell": {"a": 8.487, "b": 6.502, "c": 6.071}, "sites": [["Ag", "4b", 0.2499, 0.1874, 0], ["Sb", "2a", 0, 0.2964, 0.4641], ["B", "2a", 0, 0.6589, 0.9887], ["S", "2a", 0, 0.3774, 0.8806], ["S", "2a", 0, 0.6572, 0.3171], ["S", "4b", 0.1874, 0.8022, 0.9058]]}}, "notes_on_the_results": {"notes": ["Through its 4 S, Ag shares corners with 4 Ag (Ag–S–Ag 98 to 114°), 4 Sb and 4 B. Through its 4 S, Sb shares corners with 8 Ag and 4 B. Through its 4 S, B shares corners with 8 Ag and 4 Sb.", "The formation energy is relative to fcc Ag, rhombohedral Sb, α-rhombohedral B and orthorhombic S₈.", "No moments survive from a start with parallel spins.", "The band gap is indirect, from the zone-boundary point k = (0, 0.5, 0) to a point near k = (0, 0.5, 0.4). The least direct gap lies at a point near k = (0, 0.41, 0.41). Here k is in the reciprocal axes of the conventional cell."]}, "run_times": {"relaxation_and_ground_state": ["The learned potential PET-MAD, first guess at the structure, which DFT may not use (16 atoms): 13 s on 4 vCPUs (AMD EPYC).", "r²SCAN single point, 3 runs (16 atoms): from 14 s (24 k-points) to 40 s (120 k-points) on 4 vCPUs (AMD EPYC), summing to 77 s.", "r²SCAN relaxation (16 atoms, 36 k-points, 7 steps): 35 s on 4 vCPUs (AMD EPYC).", "r²SCAN single point with band energies, 2 runs (16 atoms, 36 k-points): 14 s (bands at 56 k-points) and 20 s (bands at 53 k-points) on 16 vCPUs (AMD EPYC).", "r²SCAN single point with band energies (16 atoms, 36 k-points, bands at 25 k-points): 26 s on 4 vCPUs (AMD EPYC).", "r²SCAN+SOC single point with band energies (16 atoms, 24 k-points, bands at 14 k-points): 34 s on 16 vCPUs (AMD EPYC).", "Together these used 28 vCPU-minutes."]}}